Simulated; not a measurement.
{"title": "Solution and diffusion of Ar in amorphous Ta₄N₅", "host": "amorphous Ta₄N₅", "guest": "Ar", "method": "Plane-wave PAW DFT in VASP 6.6.1, as means over periodic cells of 100 to 120 atoms that learned potentials quenched. The learned potential PET-MAD-S 1.6 mapped the guest's sites and hops. r²SCAN chose among them, and relaxed the lowest site and the highest saddle. PBEsol and RPBE are single points on those structures, scaled to their own volumes of the host, and may themselves prefer others. The searches, relaxations and vibrations used 400 eV, the k-point (¼, ¼, ¼), Gaussian smearing of 0.15 eV and, for most elements, cheaper PAW files. The final single points used 500 eV, a shifted 2×2×2 mesh and smearing of 0.1 eV, extrapolated to none, with the files N_GW_new, Ar_GW, Ta_pv. Atoms were moved without spin. r²SCAN's final run was repeated from starting moments for the glass alone, and for another structure if that or a rough test of its own gained over 0.01 eV. The lower counts, and the other methods have no spin. r²SCAN favours moments, so a few μB in a cell needn't mean that the real glass is magnetic. The potential's own forces on the glass alone were subtracted from it, and we added weak springs against the glass's rearrangements, which it puts too low. Sites and tops were ranked by DFT's single points, less the potential's estimate of their further relaxation, and it also chose the steps of DFT's relaxations. The highest saddle was converged on DFT's forces, has a negative curvature along its mode, and was relaxed to both sides. The energies of the other sites and tops are r²SCAN's single points at structures that the potential relaxed, and so are too high, and can lie over the converged saddle. The chain's neighbours and jumps are all the potential's, and its sample of places is spread evenly over the potential's ranking.", "lab_check": "This sort of case hasn't been checked against measurements. For H in metallic glasses, the same calculation mostly gave barriers that were too high, by 30 to 80%, and too low a D.", "known_errors": "Six cells with H, O or F were repeated in r²SCAN in four ways: on a 3×3×3 mesh, at 600 eV with more exact PAW files, relaxed on the final settings, and in a second program (our DFT code). The activation energy of diffusion moved by at most 0.08 eV or 6%, and the solution energy by at most 0.03 eV or 14% for H, and 0.11 eV or 3% for O and F. The search can err by more. A harder map, from another seed, changed neither energy in three cells with H. In six with O or F it left the solution energy alone, and changed the activation energy by −7 to +3%, or once by −13% through a fall of the glass's own. In three with Cl it moved the solution energy by −0.9 to +0.2 eV (up to 70%), and the activation energy by −8 to +39%. Relaxing four more sites in DFT gave a lower total energy in 2 of 12 cells with O or F, by 8 and 24% of the activation energy, perhaps through falls of the glass's own. No other guest had these tests. They came before a further search, with the guest in each host atom's place, which a cell names if it had it. Between the cells of one glass, the activation energy of diffusion has a standard deviation of about 15%. The solution energy's is 0.06 eV for H in alloys and 0.2 eV in nitrides and carbides (of a typical 0.4 eV), 0.2 to 0.3 eV for N, O and F (about 10%), 0.3 to 0.4 eV for B, C and Cl (35 to 50%), and 0.2, 0.45 and 0.7 eV for He, S and Ar (about 20%). Br's is 0.7 eV, as large as its typical value. A smaller difference between two hosts may be chance.", "the_host": {"cells": "3 periodic cells with no surface, chosen from four or five for a low energy and no strong Bragg peak, though so small a cell can be partly ordered or demixed. Learned potentials quenched them from the melt (NEP89, under 1 GPa, at about 600 K/ps), with springs to keep hot anions from pairing. The learned PET-MAD-S 1.6 annealed each briefly and kept whichever of 330 or more local disturbances, swaps of unlike atoms among them, lowered it, and r²SCAN relaxed it to about zero stress, in our DFT code, which also gave its density and modulus. Such a glass can still settle further, and a deposited film can be more porous, less pure or crystalline.", "atoms_in_a_cell": {"N": 65, "Ta": 52}, "density_g_cm3": 12.26, "rough_bulk_modulus_GPa": 240.0}, "definitions": "The guest is one added, neutral atom in a cell of fixed size. No atom is taken out, so a slow reaction with the film could end lower. Its solution energy is that of the lowest site found, over the glass and one atom's share of Ar gas, in the same method. The activation energy of permeation is that of the highest saddle on the lowest chain of hops found that repeats without end, in whichever direction is easiest, from the same zero, and can be negative. That of diffusion is the difference of the two. Both are for a dilute guest that has found the lowest site, with no pores, surfaces or other guests, and none of the three includes vibrations. A chain restores the glass once in each period, so any easier way that leaves it changed, as by trading places with its atoms, is missed. Sites at which the potential shows that the glass has had a fall of its own aren't used. Where DFT still finds that the glass's moves at the site or the saddle lower it without the guest, that energy counts from the lower glass. The guest's own damage can hide such a fall, and none is taken out of the total energies of the chain and the other places. Vibrations are the guest's own, harmonic, with the host held, and at the saddle the two highest count. All three can be real there, since the unstable mode also moves the host. A zero-point term is to be added to its energy. D can be off by several orders of magnitude, and by most when cold. It's the chain's mean squared jump times the quantum harmonic rate from the lowest site over the highest saddle, with no tunnelling, no other sites filled and no other saddles. Its mean over the cells is geometric. A partial volume comes from the rise in pressure and the host's rough bulk modulus, and so does the estimated change at a relaxed volume, which isn't included in any value. Neighbours are at most 15% farther than the nearest atom, or 28% once each distance is divided by the sum of the two covalent radii. atoms_near gives the x, y and z from the guest, in Å, of the atoms within 3.4 Å. Charges are Bader's.", "means_over_the_cells": {"solution_energy_eV": {"r²SCAN": 2.75, "PBEsol": 2.51, "RPBE": 3.19}, "activation_energy_of_permeation_eV": {"r²SCAN": 7.95, "PBEsol": 7.56, "RPBE": 8.05}, "activation_energy_of_diffusion_eV": {"r²SCAN": 5.05, "PBEsol": 4.99, "RPBE": 4.83}, "zero-point_terms_eV": {"r²SCAN": {"solution_energy": 0.04, "activation_energy_of_permeation": 0.04, "activation_energy_of_diffusion": 0.0}}, "log10_of_D_in_m²_per_s": {"25 °C": {"r²SCAN": -92.9, "PBEsol": -91.8, "RPBE": -89.1, "spread": 3.8}, "100 °C": {"r²SCAN": -75.7, "PBEsol": -74.8, "RPBE": -72.7, "spread": 3.0}, "400 °C": {"r²SCAN": -45.2, "PBEsol": -44.8, "RPBE": -43.6, "spread": 1.7}}, "log10_of_the_ideal_gas's_pressure_in_bar_that_half_fills_the_lowest_site": {"25 °C": {"r²SCAN": 53.5, "PBEsol": 49.4, "RPBE": 60.9, "spread": 11.5}, "100 °C": {"r²SCAN": 44.1, "PBEsol": 40.8, "RPBE": 50.0, "spread": 9.2}, "400 °C": {"r²SCAN": 27.4, "PBEsol": 25.6, "RPBE": 30.7, "spread": 5.1}}}, "methods_agree_on_the_sign_of": {"solution_energy": true, "activation_energy_of_permeation": true}, "methods'_spread_as_a_%_of_the_activation_energy_of_diffusion": 4, "by_cell": {"cell 1": {"search": "On the potential, 220 starts, 100 shakes of the lower sites and 614 rough paths gave sites at 75 places over 1 Å apart, and 36 saddles. No saddles were found to join 22 of the paths that were refined, which count by their highest points. In its further search for the lowest site, 1610 starts had the guest in a host atom's place, and that atom in a hole beside it.", "solution_energy_eV": {"r²SCAN": 2.45, "PBEsol": 2.39, "RPBE": 3.13}, "no_activation_energy": "DFT converged no saddle at the highest top of the lowest chain. r²SCAN's single point at the potential's structure for that top lies 6.19 eV over the lowest site, in total energy on the searches' settings.", "r²SCAN": {"lowest_site": {"neighbours_Å": "Ta 2.57, N 2.67, N 2.90, N 2.92, N 2.93, Ta 2.94, Ta 3.15, Ta 3.21, Ta 3.23", "charge_e": -0.09, "cell's_moment_μB": {"with_the_guest": 0.0, "glass_alone": 0.0}, "wavenumbers_per_cm": "166, 206, 252", "partial_volume_Å³": 14.0, "estimated_change_at_a_relaxed_volume_eV": -0.17, "host's_largest_move_Å": "Ta 4.52", "without_the_guest": "the glass relaxes to another state, at +0.42 eV on the searches' settings", "atoms_near": "Ta 2.21 -0.29 -1.27; N -2.64 -0.21 -0.34; N 1.22 0.62 2.56; N -0.28 2.66 1.18; N -0.42 -2.83 -0.62; Ta -0.14 -0.90 2.80; N -1.58 -1.90 1.65; N 1.30 -2.02 1.80; N 0.78 -0.64 -2.88; N -1.41 1.80 -2.08; Ta 1.77 2.32 1.19; Ta -2.32 -2.15 -0.49; N -1.58 0.52 2.76; Ta -0.36 3.11 -0.80"}, "total_energies_over_the_lowest_site's_on_the_searches'_settings_eV": {"an_even_sample_of_the_places": [["6 N, 7 Ta", 1.97], ["3 N, 4 Ta", 3.98], ["4 N, 5 Ta", 4.19], ["4 N, 4 Ta", 5.21], ["6 N, 6 Ta", 4.8], ["6 N, 5 Ta", 5.48], ["3 N, 4 Ta", 5.51], ["5 N, 4 Ta", 6.2], ["5 N, 5 Ta", 6.59], ["3 N, 6 Ta", 7.53]]}}}, "cell 2": {"search": "On the potential, 220 starts, 100 shakes of the lower sites and 630 rough paths gave sites at 78 places over 1 Å apart, and 53 saddles. No saddles were found to join 20 of the paths that were refined, which count by their highest points. In its further search for the lowest site, 1584 starts had the guest in a host atom's place, and that atom in a hole beside it.", "solution_energy_eV": {"PBEsol": 2.05, "RPBE": 2.61}, "activation_energy_of_permeation_eV": {"r²SCAN": 8.5, "PBEsol": 7.93, "RPBE": 8.8}, "activation_energy_of_diffusion_eV": {"r²SCAN": 6.07, "PBEsol": 5.88, "RPBE": 6.19}, "r²SCAN": {"lowest_site": {"neighbours_Å": "Ta 2.64, N 2.76, Ta 2.95, N 2.96, N 3.03, N 3.03, Ta 3.23, Ta 3.37", "charge_e": -0.06, "cell's_moment_μB": {"with_the_guest": 0.0, "glass_alone": 0.0}, "wavenumbers_per_cm": "137, 170, 244", "partial_volume_Å³": 19.3, "estimated_change_at_a_relaxed_volume_eV": -0.3, "host's_largest_move_Å": "N 2.84", "without_the_guest": "the glass relaxes to another state, at +1.19 eV on the searches' settings"}, "highest_saddle": {"charge_e": -0.16, "cell's_moment_μB": {"with_the_guest": 0.0, "glass_alone": 0.0}, "wavenumbers_per_cm": "193, 356, 379", "partial_volume_Å³": 13.7, "estimated_change_at_a_relaxed_volume_eV": -0.17, "host's_largest_move_Å": "N 0.86", "without_the_guest": "the glass relaxes back"}, "total_energies_over_the_lowest_site's_on_the_searches'_settings_eV": {"an_even_sample_of_the_places": [["4 N, 3 Ta", 2.74], ["5 N, 6 Ta", 3.2], ["5 N, 4 Ta", 4.72], ["4 N, 4 Ta", 4.09], ["4 N, 3 Ta", 5.18], ["2 N, 1 Ta", 5.21], ["6 N, 5 Ta", 5.81], ["4 N, 3 Ta", 6.24], ["5 N, 5 Ta", 5.84], ["4 N, 5 Ta", 7.05]], "one_period_of_the_chain": [{"from": "6 N, 5 Ta", "site_eV": 5.71, "jump_Å": 1.0, "through": "6 N, 6 Ta", "converged_saddle_eV": 6.14}, {"from": "5 N, 4 Ta", "site_eV": 5.62, "jump_Å": 2.2, "through": "3 N, 3 Ta", "top_eV": 5.72}, {"from": "6 N, 6 Ta", "site_eV": 5.3, "jump_Å": 0.6, "through": "4 N, 7 Ta", "top_eV": 6.01}, {"from": "6 N, 7 Ta", "site_eV": 3.7, "jump_Å": 0.9, "through": "5 N, 3 Ta", "top_eV": 3.95}, {"from": "4 N, 2 Ta", "site_eV": 3.03, "jump_Å": 0.6, "through": "4 N, 2 Ta", "top_eV": 3.16}, {"from": "4 N, 2 Ta", "site_eV": 2.75, "jump_Å": 0.7, "through": "3 N, 2 Ta", "top_eV": 2.75}, {"from": "4 N, 3 Ta", "site_eV": 2.74, "jump_Å": 1.1, "through": "4 N, 5 Ta", "top_eV": 3.1}, {"from": "4 N, 5 Ta", "site_eV": 2.46, "jump_Å": 0.4, "through": "3 N, 5 Ta", "top_eV": 4.0}, {"from": "3 N, 5 Ta", "site_eV": 3.89, "jump_Å": 2.7, "through": "3 N, 4 Ta", "top_eV": 6.34}, {"from": "3 N, 4 Ta", "site_eV": 5.91, "jump_Å": 0.5, "through": "4 N, 4 Ta", "top_eV": 6.19}, {"from": "5 N, 4 Ta", "site_eV": 5.47, "jump_Å": 0.8, "through": "4 N, 6 Ta", "rough_path's_top_eV": 5.76}, {"from": "4 N, 4 Ta", "site_eV": 4.95, "jump_Å": 1.4, "through": "5 N, 6 Ta", "top_eV": 5.38}, {"from": "5 N, 5 Ta", "site_eV": 5.04, "jump_Å": 1.2, "saddle": "none on the potential"}, {"from": "6 N, 5 Ta", "site_eV": 3.95, "jump_Å": 0.1, "through": "6 N, 5 Ta", "top_eV": 4.55}, {"from": "6 N, 5 Ta", "site_eV": 3.86, "jump_Å": 0.5, "through": "6 N, 6 Ta", "top_eV": 3.94}, {"from": "5 N, 5 Ta", "site_eV": 3.72, "jump_Å": 1.9, "through": "6 N, 5 Ta", "top_eV": 6.14}]}}}, "cell 3": {"search": "On the potential, 220 starts, 100 shakes of the lower sites and 397 rough paths gave sites at 64 places over 1 Å apart, and 30 saddles. No saddles were found to join 12 of the paths that were refined, which count by their highest points. In its further search for the lowest site, 1578 starts had the guest in a host atom's place, and that atom in a hole beside it.", "solution_energy_eV": {"r²SCAN": 3.38, "PBEsol": 3.08, "RPBE": 3.82}, "activation_energy_of_permeation_eV": {"r²SCAN": 7.41, "PBEsol": 7.18, "RPBE": 7.3}, "activation_energy_of_diffusion_eV": {"PBEsol": 4.1, "RPBE": 3.47}, "r²SCAN": {"lowest_site": {"neighbours_Å": "N 2.53, N 2.57, Ta 2.58, N 2.69, N 2.70, N 2.77, N 2.86, Ta 3.00, Ta 3.05, Ta 3.12", "charge_e": -0.09, "cell's_moment_μB": {"with_the_guest": 0.0, "glass_alone": 0.0}, "wavenumbers_per_cm": "173, 223, 302", "partial_volume_Å³": 14.2, "estimated_change_at_a_relaxed_volume_eV": -0.17, "host's_largest_move_Å": "Ta 0.71", "without_the_guest": "the glass relaxes to another state, at +0.01 eV on the searches' settings", "atoms_near": "N 1.10 1.74 -1.48; N -0.21 0.68 2.47; Ta -1.04 -1.25 2.00; N -2.17 0.94 -1.28; N -0.52 -2.61 0.47; N -0.38 -1.08 -2.53; N 2.74 -0.76 0.31; Ta 1.50 -2.38 1.02; Ta 2.80 1.18 -0.29; Ta -0.71 1.56 -2.61; N -2.67 0.09 1.66; Ta -0.02 -2.93 -1.67"}, "highest_saddle": {"neighbours_Å": "Ta 2.48, Ta 2.49, N 2.59, Ta 2.62, N 2.65, N 2.71", "charge_e": -0.15, "cell's_moment_μB": {"with_the_guest": 0.0, "glass_alone": 0.0}, "wavenumbers_per_cm": "161, 258, 336", "partial_volume_Å³": 33.3, "estimated_change_at_a_relaxed_volume_eV": -0.73, "host's_largest_move_Å": "N 1.27", "without_the_guest": "the glass relaxes back", "atoms_near": "Ta 1.86 -1.49 -0.68; Ta -0.12 1.74 1.78; N -0.61 0.99 -2.31; Ta -2.58 0.26 0.33; N 2.33 -0.66 1.08; N -1.86 -1.24 1.53; N 0.32 -2.76 -0.79; N 2.38 0.20 -1.79; N -1.95 2.21 0.61; N 0.23 3.00 -0.11; Ta 0.81 -0.03 -3.12; Ta -1.29 2.65 -1.47; Ta -0.44 -0.98 3.16"}, "total_energies_over_the_lowest_site's_on_the_searches'_settings_eV": {"an_even_sample_of_the_places": [["4 N, 4 Ta", 2.98], ["6 N, 6 Ta", 2.47], ["6 N, 5 Ta", 3.54], ["6 N, 4 Ta", 4.17], ["6 N, 4 Ta", 4.42], ["6 N, 4 Ta", 4.95], ["6 N, 5 Ta", 4.61], ["6 N, 4 Ta", 6.11], ["4 N, 4 Ta", 6.66], ["5 N, 6 Ta", 6.58]], "one_period_of_the_chain": [{"from": "4 N, 5 Ta", "site_eV": 4.21, "jump_Å": 1.0, "through": "3 N, 3 Ta", "converged_saddle_eV": 4.07}, {"from": "4 N, 4 Ta", "site_eV": 3.36, "jump_Å": 3.1, "through": "2 N, 4 Ta", "rough_path's_top_eV": 3.96}, {"from": "3 N, 6 Ta", "site_eV": 3.18, "jump_Å": 0.3, "saddle": "none on the potential"}, {"from": "3 N, 5 Ta", "site_eV": 2.63, "jump_Å": 0.8, "through": "3 N, 5 Ta", "top_eV": 2.93}, {"from": "3 N, 5 Ta", "site_eV": 2.04, "jump_Å": 0.1, "through": "3 N, 5 Ta", "top_eV": 2.65}, {"from": "3 N, 5 Ta", "site_eV": 2.73, "jump_Å": 0.4, "through": "3 N, 5 Ta", "top_eV": 3.43}, {"from": "4 N, 4 Ta", "site_eV": 2.98, "jump_Å": 0.3, "through": "5 N, 5 Ta", "top_eV": 3.98}, {"from": "5 N, 5 Ta", "site_eV": 3.33, "jump_Å": 2.3, "through": "4 N, 5 Ta", "top_eV": 3.79}, {"from": "5 N, 6 Ta", "site_eV": 2.8, "jump_Å": 0.0, "through": "6 N, 6 Ta", "top_eV": 3.33}, {"from": "6 N, 6 Ta", "site_eV": 3.38, "jump_Å": 0.3, "through": "6 N, 6 Ta", "top_eV": 3.42}, {"from": "6 N, 5 Ta", "site_eV": 3.34, "jump_Å": 0.4, "through": "6 N, 4 Ta", "top_eV": 3.73}, {"from": "5 N, 4 Ta", "site_eV": 3.63, "jump_Å": 0.2, "saddle": "none on the potential"}, {"from": "4 N, 4 Ta", "site_eV": 3.53, "jump_Å": 1.5, "through": "4 N, 6 Ta", "top_eV": 3.44}, {"from": "4 N, 4 Ta", "site_eV": 3.3, "jump_Å": 3.3, "through": "5 N, 6 Ta", "rough_path's_top_eV": 3.8}, {"from": "6 N, 5 Ta", "site_eV": 2.5, "jump_Å": 0.7, "through": "4 N, 5 Ta", "rough_path's_top_eV": 2.95}, {"from": "5 N, 5 Ta", "site_eV": 2.11, "jump_Å": 0.4, "through": "5 N, 6 Ta", "rough_path's_top_eV": 2.6}, {"from": "7 N, 6 Ta", "site_eV": 2.18, "jump_Å": 0.3, "through": "6 N, 6 Ta", "top_eV": 2.21}, {"from": "6 N, 6 Ta", "site_eV": 2.23, "jump_Å": 2.7, "through": "4 N, 4 Ta", "top_eV": 3.95}, {"from": "5 N, 6 Ta", "site_eV": 3.67, "jump_Å": 0.5, "through": "4 N, 5 Ta", "top_eV": 4.22}]}}}}, "doubts": ["Some of these results are doubtful; see the notes after them."], "notes_on_the_results": {"doubts": ["In cell 1, at the lowest site one of the host's Ta atoms has moved 4.5 Å, to another place. The search can miss lower sites of that sort, and the way to this one wasn't calculated.", "In cell 2, the guest at another site set off a fall of the glass's own, of 0.46 eV in r²SCAN on the searches' settings, so this cell isn't fully settled. Counted from that lower glass, the site was less deep. That glass's own saddles weren't calculated, so the activation energies are unsure by about as much as the fall.", "In cell 2, at the lowest site one of the host's N atoms has moved 2.8 Å, to another place. The search can miss lower sites of that sort, and the way to this one wasn't calculated.", "In cell 3, the motion across the highest saddle is chiefly that of the host's atoms, so the guest's own vibrations give a poor prefactor.", "The mean activation energies are over only 2 of the 3 cells."]}, "run_times": ["r²SCAN relaxation of the glass alone, in VASP, 3 runs (117 atoms): 453 to 681 s each on 16 vCPUs (AMD EPYC, Intel Xeon).", "a map of the guest's sites and hops on the learned potential PET-MAD-S 1.6, 3 runs (118 atoms): 3,469 to 6,773 s each on 32 vCPUs (AMD EPYC, Intel Xeon).", "r²SCAN single points, relaxations and vibrations at the guest's sites, in VASP, 6 runs (118 atoms): 592 to 3,118 s each on 32 vCPUs (AMD EPYC, Intel Xeon).", "final r²SCAN single point without spin, in VASP, 11 runs (117 to 118 atoms): 750 to 1,299 s each on 32 vCPUs (AMD EPYC, Intel Xeon).", "final r²SCAN single point with spin, in VASP, 3 runs (117 atoms): 1,944 to 2,200 s each on 32 vCPUs (AMD EPYC, Intel Xeon).", "r²SCAN single points with and without spin, in VASP, 8 runs (117 to 118 atoms): 418 to 596 s each on 16 vCPUs (AMD EPYC, Intel Xeon).", "final PBEsol single point without spin, in VASP, 11 runs (117 to 118 atoms): 259 to 668 s each on 32 vCPUs (AMD EPYC, Intel Xeon).", "final RPBE single point without spin, in VASP, 11 runs (117 to 118 atoms): 308 to 566 s each on 32 vCPUs (AMD EPYC, Intel Xeon).", "r²SCAN relaxation of the glass with its guest taken out, in VASP, 32 runs (117 atoms): 407 to 2,574 s each on 16 vCPUs (AMD EPYC, Intel Xeon).", "r²SCAN single points, saddles and vibrations along the guest's chains of hops, in VASP, 3 runs (118 atoms): 6,297 to 10,546 s each on 32 vCPUs (AMD EPYC, Intel Xeon).", "the guest in the host's atoms' places, on the learned potential PET-MAD-S 1.6, 3 runs (118 atoms): 2,619 to 2,820 s each on 32 vCPUs (AMD EPYC, Intel Xeon).", "r²SCAN single points of the guest's gas or crystal, in VASP (1 atoms): 42 s on 16 vCPUs (AMD EPYC).", "PBEsol single points of the guest's gas or crystal, in VASP (1 atoms): 31 s on 16 vCPUs (AMD EPYC).", "RPBE single points of the guest's gas or crystal, in VASP (1 atoms): 34 s on 16 vCPUs (AMD EPYC)."]}